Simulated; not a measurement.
{"formula": "ZnS", "space_group": "P6_3mc", "property": "a calculation that gave no result", "of": {"calculation": "a search for hops in a learned potential", "settings": {"ion": "S", "by": "interstitial"}}, "method": {"name": "a search for hops in a learned potential, for the crystal as relaxed in r²SCAN", "program": "UPET 0.3.1, and the DFT code"}, "notes": ["The remaining notes are on the crystal's structure and ground state.", "The gap in r²SCAN is typically 20 to 30% too narrow, by our tests."], "structure": {"cell": {"a": 3.81, "c": 24.913}, "sites": [["Zn", "2a", 0, 0, 0], ["Zn", "2b", "1/3", "2/3", 0.1249], ["Zn", "2b", "1/3", "2/3", 0.3751], ["Zn", "2b", "1/3", "2/3", 0.75], ["S", "2a", 0, 0, 0.0937], ["S", "2b", "1/3", "2/3", 0.2186], ["S", "2b", "1/3", "2/3", 0.4688], ["S", "2b", "1/3", "2/3", 0.8438]], "relaxed_in": "r²SCAN", "starting_structure": "a measured one from the Crystallography Open Database"}, "ground_state": {"method": "r²SCAN", "program": "dft", "energy_above_hull_meV_per_atom": 0, "magnetic_order": "none"}, "notes_on_the_results": {"notes": ["No barrier is given for interstitial S, since the search in the learned potential failed to reach the saddle of a hop that may decide the barrier, and a second search, in PET-OMat, gave no sound path either. So DFT had no sound path to calculate. The search ran in the learned potential PET-MAD, in a supercell of 64 atoms that repeats every 7.6 Å, with the crystal's lattice held. The interstitial and its saddles were then relaxed again in a cell of 256 atoms (15.2 Å), whose energies are given. The potential has no notion of charge. The interstitial can rest in several forms. Form A is a pair of S atoms 2.06 Å apart that share one S4 site. Form B, which is 0.19 eV higher, is a pair of S atoms 2.10 Å apart that share one S1 site. Form C, which is 0.15 eV higher, is a pair of S atoms 2.09 Å apart that share one S3 site. Form D, which is 0.12 eV higher, is a pair of S atoms 2.09 Å apart that share one S2 site. Energies are counted from the interstitial's lowest form. The interstitial's lowest hops are one from form D to form D, of 1.59 Å in the ab plane, with its saddle at 0.16 eV; one from form B to form B, of 1.56 Å along a, at 0.19 eV; one from form C to form C, of 1.57 Å along a, at 0.20 eV; one from form A to form A, of 1.49 Å along ⟨2 −1 0⟩, at 0.25 eV; one from form A to form C, in which 3 atoms move together, by 1.74, 1.26 and 0.91 Å, at 0.38 eV. Of 30 candidate hops, 25 were followed to a saddle, and 17 of those proved to be several hops in a row. As the potential relaxes them, without DFT, the hops that it followed to a saddle cross the crystal in the ab plane at 0.38 eV, which is at best an upper limit. That figure doesn't count as a value. Halfway along, and roughly relaxed by the potential in the smaller cell, one hop whose saddle wasn't reached lies at 0.37 eV. The search broke down there, so that is no result. Its band had its highest image at 2.35 eV when given up, which is no result either. The search was then repeated with PET-OMat as the potential. As the potential relaxes them, without DFT, the hops that it followed to a saddle cross the crystal in the ab plane at 0.40 eV, which is at best an upper limit. That figure doesn't count as a value. Halfway along, and roughly relaxed by the potential in the smaller cell, 2 hops whose saddles weren't reached lie at 0.27 eV and 0.27 eV. The search broke down there, so that is no result. Their bands had their highest images at 1.76 eV and 14.41 eV when given up, which is no result either. Every barrier, place, length and energy here, but the perfect crystal's, comes from structures that the learned potential relaxed and DFT didn't. Fixed settings of the search for hops, unless a run says otherwise: BFGS relaxes the defect's forms to 0.015 eV/Å or for 150 steps, whichever comes first. Each hop is first relaxed halfway along, in up to 5 of the roomiest ways past the atoms in between. Only hops that may bear on a barrier, and a few more, get a band, by one of those ways. Another way gets one only if its middle lies below that band's top, so a lower way can be missed. A band starts with 5 to 9 images between its ends, and has springs of 1 eV/Å² and the improved tangent. FIRE moves it to 0.3 eV/Å or for 25 steps, and then, with its top image climbing and looser limits for the others, to 0.04 eV/Å or for 80 steps. A band that passes a resting place is split there. A top image that hasn't settled is then moved on its own, by BFGS. A hop is given up if its ends relax to other places, if over 0.12 eV/Å is left on its top image, or if an atom jumps over 2.2 Å between images. In a larger cell BFGS relaxes each form and saddle to 0.01 eV/Å or for 110 steps, with a saddle kept from moving along its band. Any band still running 120 minutes into the search is stopped, and so is any relaxation at 180 minutes. Within one search, any second potential only recalculates the energies, with no atom moved, and its figures aren't given here."]}, "run_times": {"this_calculation": ["The learned potential PET-MAD, relaxations and nudged elastic bands for an interstitial's hops, then single points of the smaller cell in PET-OMat (65 atoms, at least 25 paths, minima and saddles relaxed again with 257 atoms): 53 min on 16 vCPUs (AMD EPYC).", "The learned potential PET-OMat, relaxations and nudged elastic bands for an interstitial's hops, then single points of the smaller cell in PET-MAD (65 atoms, at least 19 paths, minima and saddles relaxed again with 257 atoms): 33 min on 16 vCPUs (Intel Xeon).", "Together these used 23 vCPU-hours."]}}